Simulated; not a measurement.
{"formula": "Er2CdS4", "space_group": "Fd-3m", "property": "relaxed structure and ground state", "method": {"name": "revPBE", "program": "our DFT code", "in_general": "The crystal is relaxed with density functional theory in our DFT code, a plane-wave PAW code, using revPBE, a GGA functional, with spin. DFT starts from a learned potential's guess (PET-MAD or PET-OMat) where that lies near the starting structure, and from the starting structure too where the guess goes far. A few collinear magnetic orders are tried wherever a moment survives, and the relaxation keeps the starting symmetry unless such an order lowers it. All this is at 0 K, for perfectly ordered crystals, without zero-point energy, spin–orbit coupling, a Hubbard U or long-range dispersion forces.", "caveats": ["Holding 4f in the core can leave false steps in formation energy against La and Lu, which keep it in the valence. We haven't measured them in revPBE. A frozen 4f shell overstates the lanthanides' contraction. In our r²SCAN tests against measured cells, insulators' volumes were typically 2% too large with Pr or Nd and 1 to 2% too small with Dy to Tm, against 0.5% too large with Y, La or Lu.", "Our PAW files hold the 4f electrons of Er in the core, as those of a trivalent ion, so its 4f moments and levels are left out unless a method treats that shell by name."]}, "notes": ["Er is calculated as trivalent, with its 4f electrons held in the core, so their moment and levels are left out. Its PAW file is pslibrary's, regenerated by Quantum ESPRESSO 7.5's atomic code with an added f projector that was set by agreement with VASP.", "Holding 4f in the core can leave false steps in formation energy against La and Lu, which keep it in the valence. We haven't measured them in revPBE. A frozen 4f shell overstates the lanthanides' contraction. In our r²SCAN tests against measured cells, insulators' volumes were typically 2% too large with Pr or Nd and 1 to 2% too small with Dy to Tm, against 0.5% too large with Y, La or Lu."], "structure": {"origin_choice": 2, "cell": {"a": 11.311}, "sites": [["Er", "16c", 0, 0, 0], ["Cd", "8b", 0.375, 0.375, 0.375], ["S", "32e", 0.2418, 0.2418, 0.2418]], "relaxed_in": "revPBE", "starting_structure": "a measured one from the Crystallography Open Database", "before_relaxation": {"space_group": "Fd-3m", "origin_choice": 2, "cell": {"a": 11.1}, "sites": [["Er", "16c", 0, 0, 0], ["Cd", "8b", 0.375, 0.375, 0.375], ["S", "32e", 0.2409, 0.2409, 0.2409]]}}, "values": {"volume_Å3_per_atom": 25.84, "density_g_per_cm3": 5.28, "formation_energy_eV_per_atom": -1.647, "band_gap_eV": 1.23, "least_direct_gap_eV": 1.23, "magnetic_order_without_4f_moments": "none"}, "measured": ["Measured at an unlisted temperature: a = 11.100 Å (Tomas et al., Materials Research Bulletin 13, 857, 1978; COD 1525393). The relaxed volume is 5.8% larger. In the measured cell, the relaxed fractional coordinates put every atom within 0.02 Å of its measured place."], "notes_on_the_results": {"notes": ["Relaxed Er₂CdS₄: space group Fd-3m, 14 atoms in the primitive cell, 25.84 Å³ per atom, 5.28 g/cm³", "Neighbours: Er has 6 S at 2.74 Å [ErS₆ octahedron, angles 86 to 94°]. Cd has 4 S at 2.61 Å [CdS₄ tetrahedron]. S has 1 Cd at 2.61 Å and 3 Er at 2.74 Å. The shortest Er–Er distance is 4.00 Å.", "Formation energy: −1.647 eV per atom, from hcp Er (space group P6_3/mmc), hcp Cd (space group P6_3/mmc) and orthorhombic S₈ (space group Fddd).", "Magnetism: no moments survive from a start with parallel spins. Er's 4f moment is left out, since its 4f electrons are held in the core.", "Band gap (revPBE): 1.23 eV, direct, at Γ."]}, "run_times": {"this_calculation": ["Our DFT code, revPBE single point, 2 runs (14 atoms): 11 s (5×5×5 k-mesh) and 26 s (3×3×3 k-mesh, spin-polarised) on 4 vCPUs (Intel Xeon).", "Our DFT code, revPBE relaxation (14 atoms, 3×3×3 k-mesh, 6 steps): 48 s on 4 vCPUs (Intel Xeon).", "Our DFT code, revPBE single point with band energies, 2 runs (14 atoms, 3×3×3 k-mesh): 8 s (bands at 2 k-points) and 22 s (bands at 20 k-points) on 4 vCPUs (Intel Xeon).", "Together these used 7.7 vCPU-minutes."]}}